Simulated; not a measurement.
{"formula": "CaTaNi10", "space_group": "Pmmm", "property": "relaxed structure and formation energy", "method": {"name": "r²SCAN", "program": "dft", "known_error": "On magnetic metals in our tests, it missed measured formation enthalpies by 0.08 eV per atom and volumes by 2% on average. Its competing phases and elements may have used any of our builds. Put on one zero, their energies agreed within 0.13 meV per atom in nine of ten, but about one magnetic run in fifty ended in another state."}, "notes": ["A learned potential took the relaxation's first steps, and DFT finished it. No distortion of lower symmetry was looked for, except any that an order of spins or orbitals brings, so the crystal may be unstable against one.", "The values with spin–orbit coupling rest on a further run, with no atom moved and the spins started along c. All the others leave it out.", "The hull is built from a list of measured and predicted phases of these elements, in the same method. Most of those were relaxed by a learned potential and then loosely by DFT, which in a few left the potential's cell as it was.", "In our tests the cohesive energies of 22 transition metals missed by 0.4 eV per atom on average, and a compound carries its elements' errors in proportion.", "The states at the Fermi level are averaged over about 0.1 eV.", "A label such as Ni1 counts that element's sites, in the structure's order.", "Our list of phases has no other structure of this formula, so none was compared.", "r²SCAN can give a metal moments that are too large, or that the real one lacks, and can choose the wrong order."], "values": {"formation_energy_eV_per_atom": -0.05, "energy_above_hull_meV_per_atom": 103, "cohesive_energy_eV_per_atom": 4.76, "band_gap_eV": 0.0, "states_at_fermi_level_per_eV_per_atom": 0.76, "unenhanced_sommerfeld_coefficient_mJ_per_K2_per_mol_of_atoms": 1.8, "density_g_per_cm3": 8.85, "volume_Å3_per_atom": 12.63, "magnetic_order": "ferromagnetic", "kind_of_order_is_decided_in_this_method": true, "net_moment_μB_per_formula_unit": 3.61, "formation_energy_with_spin_orbit_eV_per_atom": -0.05, "band_gap_with_spin_orbit_eV": 0.0, "states_at_fermi_level_with_spin_orbit_per_eV_per_atom": 0.77, "dimensions_of_bonding": 3, "is_polar": false, "nearest_neighbours_Å": {"Ni–Ni": 2.29, "Ta–Ni": 2.59, "Ca–Ni": 2.8}, "neighbours": {"Ca": "18 Ni at 2.80 to 3.16 Å", "Ta": "18 Ni at 2.59 to 3.07 Å", "Ni1": "8 Ni (4 at 2.29 and 4 at 2.34 Å) and 4 Ta at 3.07 Å [icosahedron]", "Ni2": "8 Ni (4 at 2.44 and 4 at 2.47 Å) and 4 Ca at 3.07 Å [distorted icosahedron]", "Ni3": "9 Ni at 2.34 to 2.70 Å, 2 Ta at 2.69 Å and 1 Ca at 2.82 Å", "Ni4": "9 Ni at 2.36 to 3.02 Å, 1 Ta at 2.59 Å and 2 Ca at 2.80 Å", "Ni5": "8 Ni at 2.29 to 2.44 Å, 2 Ta at 2.98 Å and 2 Ca at 3.16 Å [icosahedron]"}, "shortest_distances_of_other_pairs_Å": {"Ca–Ca": 3.91, "Ta–Ta": 3.91}, "lowest_mixture_of_other_formulas": [{"formula": "Ca2Ni7", "space_group": "R-3m", "share_of_atoms": 0.375, "formation_energy_eV_per_atom": -0.105, "structure_is_from": "the Materials Project"}, {"formula": "TaNi3", "space_group": "I4/mmm", "share_of_atoms": 0.333, "formation_energy_eV_per_atom": -0.341, "structure_is_from": "the Materials Project"}, {"formula": "Ni", "share_of_atoms": 0.292}], "energy_above_that_mixture_meV_per_atom": 103}, "structure": {"cell": {"a": 3.91, "b": 4.726, "c": 8.2}, "sites": [["Ca", "1a", 0, 0, 0], ["Ta", "1g", 0, 0.5, 0.5], ["Ni", "1d", 0.5, 0, 0.5], ["Ni", "1f", 0.5, 0.5, 0], ["Ni", "2q", 0, 0, 0.3443], ["Ni", "2r", 0, 0.5, 0.184], ["Ni", "4v", 0.5, 0.2581, 0.2633]], "relaxed_in": "r²SCAN", "before_relaxation": {"source": "a calculated one from the Alexandria database", "space_group": "Pmmm", "cell": {"a": 3.961, "b": 4.776, "c": 8.272}, "sites": [["Ca", "1a", 0, 0, 0], ["Ta", "1g", 0, 0.5, 0.5], ["Ni", "1d", 0.5, 0, 0.5], ["Ni", "1f", 0.5, 0.5, 0], ["Ni", "2q", 0, 0, 0.3444], ["Ni", "2r", 0, 0.5, 0.1845], ["Ni", "4v", 0.5, 0.2581, 0.2634]]}}, "notes_on_the_results": {"notes": ["The formation energy is relative to fcc Ca, bcc Ta and ferromagnetic fcc Ni."]}, "run_times": {"relaxation_and_ground_state": ["The learned potential PET-OMat, first guess at the structure, which DFT may not use (12 atoms): 6 s on 4 vCPUs (AMD EPYC).", "r²SCAN single point, 16 runs (12 atoms): from 18 s (72 k-points, spin-polarised) to 70 s (280 k-points, spin-polarised, light settings) on 4 vCPUs (Intel Xeon), summing to 11 min.", "r²SCAN single point, 11 runs (spin-polarised): from 10 s (12 atoms, 320 k-points, light settings) to 1.9 min (24 atoms, 160 k-points, light settings) on 16 vCPUs, summing to 11 min.", "r²SCAN relaxation, 2 runs (12 atoms, 252 k-points, spin-polarised): 22 s (5 steps) and 43 s (2 steps) on 16 vCPUs (Intel Xeon).", "r²SCAN single point, 4 runs (12 atoms, 280 k-points, spin-polarised, light settings): 2.5 to 14 min each on 4 vCPUs (Intel Xeon), summing to 32 min.", "r²SCAN single point, 7 runs (24 atoms, 160 k-points, spin-polarised, light settings): 11 to 38 min each on 16 vCPUs, summing to 2.5 h.", "r²SCAN single point with band energies (12 atoms, 576 k-points, bands at 275 k-points, spin-polarised): 57 s on 16 vCPUs (Intel Xeon).", "r²SCAN single point with density of states (12 atoms, 120 k-points, 960-point k-mesh for the density of states, spin-polarised): 19 s on 16 vCPUs (Intel Xeon).", "r²SCAN+SOC single point with density of states (12 atoms, 120 k-points, 960-point k-mesh for the density of states): 33 s on 16 vCPUs (AMD EPYC).", "Together these used 46 vCPU-hours."]}}